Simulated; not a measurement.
{"formula": "Rb5Hg3F12", "space_group": "P-62m", "property": "Bader charges", "method": {"name": "r²SCAN, with Bader's analysis of the density", "program": "our DFT code", "known_error": "In our tests on over 100 crystals, our DFT code's and VASP's mean charges of an element differed by 0.01 e in the median, and by about 0.3 e at most, in perchlorates, where our DFT code's match a calculation with all the electrons."}, "notes": ["A Bader charge is not an oxidation state: in a salt it's usually smaller, and in an alloy it also counts how the atoms share the space.", "Our own script averages the atoms' charges, and gives any maximum of the density on a bond between two like atoms of a non-metal or metalloid to those atoms.", "Electrons between the atoms, as in an electride, count as an atom's unless the density has a maximum there.", "The values leave out spin–orbit coupling.", "The remaining notes are on the crystal's structure and ground state.", "Without a U, r²SCAN can turn an insulating oxide or halide with moments into a metal.", "r²SCAN can give a metal moments that are too large, or that the real one lacks, and can choose the wrong order."], "caution": "The crystal's structure or ground state is in some doubt; see the notes after the results.", "values": {"mean_charges_e": {"Rb": 0.91, "Hg": 1.38, "F": -0.72}, "mean_basin_volumes_Å3": {"Rb": 25.0, "Hg": 18.7, "F": 16.2}}, "structure": {"cell": {"a": 10.978, "c": 3.767}, "sites": [["Rb", "2c", "1/3", "2/3", 0], ["Rb", "3f", 0.2785, 0, 0], ["Hg", "3g", 0.6574, 0, 0.5], ["F", "3f", 0.5287, 0, 0], ["F", "3f", 0.788, 0, 0], ["F", "6k", 0.2188, 0.4431, 0.5]], "relaxed_in": "r²SCAN", "starting_structure": "a calculated one from the Alexandria database"}, "ground_state": {"method": "r²SCAN", "program": "our DFT code", "energy_above_hull_meV_per_atom": 3, "magnetic_order": "ferromagnetic", "kind_of_order_is_decided_in_this_method": false}, "notes_on_the_results": {"notes": ["The basins leave out 4% of the cell, where the density is under 0.001 electrons per bohr³.", "The remaining notes are on the crystal's structure and ground state.", "The magnetic order is undecided, since a rougher run with opposed spins, which are slight within the atomic spheres, ended near or below parallel spins and wasn't followed up."]}, "run_times": {"this_property": ["Our DFT code, r²SCAN single point with Bader charges (20 atoms, 325 k-points, spin-polarised): 53 s on 16 vCPUs (AMD EPYC)."]}}